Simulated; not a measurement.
{"formula": "La6Ru2RhAu", "space_group": "R3", "property": "electric field gradients and quadrupole couplings", "method": {"name": "r²SCAN", "program": "dft", "known_error": "These runs use's own PAW data, which differ from the ground state's."}, "notes": ["The gradients are for atoms at rest. Vzz is the tensor's principal value of largest size. A coupling is the size of eQVzz/h, for the isotope's tabulated quadrupole moment Q (Stone, IAEA, INDC(NDS)-0833, 2021). A site's number counts its element's sites in the structure's order.", "Spin–orbit coupling is left out, which can move the gradients at and beside Au. In our tests it moved some heavy elements' by next to nothing, and Bi's in Bi₂Se₃ by over half."], "structure": {"cell": {"a": 7.255, "c": 19.883}, "sites": [["La", "9b", 0.0041, 0.6446, 0], ["La", "9b", 0.0171, 0.3433, 0.505], ["Ru", "3a", 0, 0, 0.2491], ["Ru", "3a", 0, 0, 0.7532], ["Rh", "3a", 0, 0, 0.587], ["Au", "3a", 0, 0, 0.0848]], "relaxed_in": "r²SCAN", "starting_structure": "a calculated one from the Alexandria database"}, "values": {"sites": {"La1": {"Vzz_1e21_V_per_m2": 5.4, "asymmetry": 0.77, "isotope": "139La", "quadrupole_coupling_size_MHz": 26.9, "highest_NQR_line_MHz": 5.4}, "La2": {"Vzz_1e21_V_per_m2": 5.17, "asymmetry": 0.61, "isotope": "139La", "quadrupole_coupling_size_MHz": 25.7, "highest_NQR_line_MHz": 5.3}, "Ru1": {"Vzz_1e21_V_per_m2": -3.62, "asymmetry": 0.0, "isotope": "101Ru", "quadrupole_coupling_size_MHz": 40.3, "highest_NQR_line_MHz": 12.1}, "Ru2": {"Vzz_1e21_V_per_m2": -2.27, "asymmetry": 0.0, "isotope": "101Ru", "quadrupole_coupling_size_MHz": 25.3, "highest_NQR_line_MHz": 7.58}, "Rh": {"Vzz_1e21_V_per_m2": -5.89, "asymmetry": 0.0}, "Au": {"Vzz_1e21_V_per_m2": -16.9, "asymmetry": 0.0, "Vzz_axis": "along c (towards a neighbouring Ru)", "isotope": "197Au", "quadrupole_coupling_size_MHz": 224, "highest_NQR_line_MHz": 112}}}, "ground_state": {"method": "r²SCAN", "program": "dft", "energy_above_hull_meV_per_atom": 81, "magnetic_order": "none"}, "notes_on_the_results": {"notes": ["By Löwdin's projections in the DFT code, Au's d orbitals hold 9.58 electrons, and dxy + dx²−y² − (dxz + dyz)/2 − dz² is 0.00, with z along the axis of Vzz. These counts move charge from anions to cations, so they compare only between sites with like neighbours, and to about 0.03 electron. A positive imbalance makes Vzz more positive, but uneven p orbitals, which aren't counted, often outweigh it.", "The gradient at Au is less sure than the known error says. Those of linear gold(I) were 11 to 38% too small, and those of square-planar gold(III) up to 1.9 mm/s off, most of all where the measured one is near zero.", "At La1, La2, Ru1, Ru2 and Rh, a coarser mesh of k-points may change the gradient by up to a quarter, or by 0.04 × 10²¹ V/m² where it is small."]}, "run_times": {"this_property": ["r²SCAN single point with electric field gradients (10 atoms, 12×12×12 k-mesh): 1.9 min on 16 vCPUs (Intel Xeon).", "r²SCAN single point with electric field gradients on a coarser k-mesh as a check (10 atoms, 9×9×9 k-mesh): 5.9 min on 4 vCPUs (Intel Xeon).", "r²SCAN single point (10 atoms, 7×7×7 k-mesh): 28 s on 16 vCPUs (AMD EPYC).", "Together these used 61 vCPU-minutes."]}}